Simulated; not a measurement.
{"formula": "VPd2Au2", "space_group": "I4/mmm", "property": "Bader charges", "method": {"name": "r²SCAN, with Bader's analysis of the density", "program": "our DFT code", "known_error": "In our tests on over 100 crystals, our DFT code's and VASP's mean charges of an element differed by 0.01 e in the median, and by about 0.3 e at most, in perchlorates, where our DFT code's match a calculation with all the electrons."}, "notes": ["A Bader charge is not an oxidation state: in a salt it's usually smaller, and in an alloy it also counts how the atoms share the space.", "Our own script averages the atoms' charges, and gives any maximum of the density on a bond between two like atoms of a non-metal or metalloid to those atoms.", "Electrons between the atoms, as in an electride, count as an atom's unless the density has a maximum there.", "The values leave out spin–orbit coupling.", "The remaining notes are on the crystal's structure and ground state.", "r²SCAN can give a metal moments that are too large, or that the real one lacks, and can choose the wrong order."], "caution": "The crystal's structure or ground state is in some doubt; see the notes after the results.", "structure": {"cell": {"a": 2.813, "c": 19.96}, "sites": [["V", "2a", 0, 0, 0], ["Pd", "4e", 0, 0, 0.4101], ["Au", "4e", 0, 0, 0.1954]], "relaxed_in": "r²SCAN", "starting_structure": "a calculated one from the Alexandria database"}, "values": {"mean_charges_e": {"V": 1.09, "Pd": -0.47, "Au": -0.07}, "mean_basin_volumes_Å3": {"V": 10.5, "Pd": 16.7, "Au": 17.5}}, "ground_state": {"method": "r²SCAN", "program": "our DFT code", "energy_above_hull_meV_per_atom": 27, "magnetic_order": "antiferromagnetic"}, "notes_on_the_results": {"notes": ["The remaining notes are on the crystal's structure and ground state.", "In its magnetic order, a distortion strains the crystal by up to 0.6% and shifts atoms by up to 0.01 Å, which is averaged out in the structure that is given."]}, "run_times": {"this_property": ["Our DFT code, r²SCAN single point with Bader charges (10 atoms, 560 k-points, spin-polarised): 88 s on 16 vCPUs (AMD EPYC)."]}}